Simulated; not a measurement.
{"formula": "Hf2Ti4N3S3", "space_group": "C2/c", "property": "relaxed structure and formation energy", "method": {"name": "r²SCAN", "program": "dft", "known_error": "On compounds other than oxides and halides in our tests, it missed measured formation enthalpies by 0.06 eV per atom and volumes by 1.6% on average. Its competing phases and elements may have used any of our builds. Put on one zero, their energies agreed within 0.13 meV per atom in nine of ten, but about one magnetic run in fifty ended in another state."}, "notes": ["A learned potential took the relaxation's first steps, and DFT finished it. No distortion of lower symmetry was looked for, except any that an order of spins or orbitals brings, so the crystal may be unstable against one.", "The values with spin–orbit coupling rest on a further run, with no atom moved. All the others leave it out.", "The hull is built from a list of measured and predicted phases of these elements, in the same method. Most of those were relaxed by a learned potential and then loosely by DFT, which in a few left the potential's cell as it was.", "In our tests the cohesive energies of 22 transition metals missed by 0.4 eV per atom on average, and a compound carries its elements' errors in proportion.", "The states at the Fermi level are averaged over about 0.1 eV.", "A label such as Ti1 counts that element's sites, in the structure's order.", "Our list of phases has no other structure of this formula, so none was compared."], "values": {"formation_energy_eV_per_atom": -1.726, "energy_above_hull_meV_per_atom": 83, "cohesive_energy_eV_per_atom": 6.28, "band_gap_eV": 0.0, "states_at_fermi_level_per_eV_per_atom": 0.42, "unenhanced_sommerfeld_coefficient_mJ_per_K2_per_mol_of_atoms": 1.0, "density_g_per_cm3": 7.31, "volume_Å3_per_atom": 13.0, "magnetic_order": "none", "formation_energy_with_spin_orbit_eV_per_atom": -1.725, "band_gap_with_spin_orbit_eV": 0.0, "states_at_fermi_level_with_spin_orbit_per_eV_per_atom": 0.42, "dimensions_of_bonding": 3, "is_polar": false, "nearest_neighbours_Å": {"Ti–N": 2.13, "Hf–N": 2.17, "Ti–S": 2.54}, "neighbours": {"Hf": "3 N (1 at 2.17 and 2 at 2.19 Å), 3 S (2 at 2.58 and 1 at 2.62 Å), 8 Ti at 2.90 to 3.34 Å and 2 Hf at 3.00 and 3.37 Å [HfN₃S₃ octahedron, angles 82 to 96°]", "Ti1 and Ti2": "3 N at 2.13 to 2.18 Å, 3 S at 2.54 to 2.60 Å, 5 Ti (2 at 2.77 to 2.78 and 3 at 3.22 to 3.35 Å) and 4 Hf at 2.90 to 3.34 Å [TiN₃S₃ octahedron, angles 77 to 100°]", "N1": "2 Hf at 2.17 Å and 4 Ti (2 at 2.17 and 2 at 2.18 Å)", "N2": "4 Ti (2 at 2.13 and 2 at 2.17 Å) and 2 Hf at 2.19 Å", "S1": "4 Ti (2 at 2.54 and 2 at 2.55 Å) and 2 Hf at 2.58 Å", "S2": "4 Ti (2 at 2.55, 1 at 2.59 and 1 at 2.60 Å) and 2 Hf at 2.58 and 2.62 Å"}, "lowest_mixture_of_other_formulas": [{"formula": "TiN", "space_group": "Fm-3m", "share_of_atoms": 0.5, "formation_energy_eV_per_atom": -1.943, "structure_is_from": "the Materials Project"}, {"formula": "HfS", "space_group": "P-6m2", "share_of_atoms": 0.333, "formation_energy_eV_per_atom": -1.689, "structure_is_from": "the Materials Project"}, {"formula": "TiS", "space_group": "P-6m2", "share_of_atoms": 0.167, "formation_energy_eV_per_atom": -1.651, "structure_is_from": "the Materials Project"}], "energy_above_that_mixture_meV_per_atom": 83}, "structure": {"cell": {"a": 9.788, "b": 5.655, "c": 11.74, "beta": 106.14}, "sites": [["Hf", "8f", 0.053, 0.086, 0.8993], ["Ti", "8f", 0.1142, 0.4251, 0.0922], ["Ti", "8f", 0.2151, 0.4119, 0.4079], ["N", "4c", 0.25, 0.25, 0], ["N", "8f", 0.0816, 0.2457, 0.5001], ["S", "4e", 0, 0.5678, 0.25], ["S", "8f", 0.174, 0.0915, 0.2496]], "relaxed_in": "r²SCAN", "before_relaxation": {"source": "a calculated one from the Open Quantum Materials Database", "space_group": "C2/c", "cell": {"a": 9.757, "b": 5.639, "c": 11.789, "beta": 106.04}, "sites": [["Hf", "8f", 0.0522, 0.0857, 0.8985], ["Ti", "8f", 0.1144, 0.424, 0.0932], ["Ti", "8f", 0.2154, 0.4122, 0.4068], ["N", "4c", 0.25, 0.25, 0], ["N", "8f", 0.0819, 0.2462, 0.5], ["S", "4e", 0, 0.5668, 0.25], ["S", "8f", 0.1745, 0.0916, 0.2496]]}}, "notes_on_the_results": {"notes": ["Through its 3 N and 3 S, Hf shares a face with 1 Hf, edges with 1 Hf and 8 Ti, and corners with 1 Hf (Hf–N–Hf 180°) and 8 Ti. Through its 3 N and 3 S, each Ti shares a face with 1 Ti, edges with 4 Hf and 5 Ti, and corners with 4 Hf and 5 Ti (Ti–N/S–Ti 139 to 180°).", "The formation energy is relative to hcp Hf, ω-Ti (lower in r²SCAN than its usual form), N₂ molecules and orthorhombic S₈.", "No lower state came from starting with parallel or opposed spins."]}, "run_times": {"relaxation_and_ground_state": ["The learned potential PET-MAD, first guess at the structure, which DFT may not use (24 atoms): 10 s on 4 vCPUs (AMD EPYC).", "r²SCAN single point (24 atoms, 32 k-points, spin-polarised): 21 s on 4 vCPUs (AMD EPYC).", "r²SCAN single point, 12 runs: from 18 s (24 atoms, 96 k-points, spin-polarised, light settings) to 68 s (48 atoms, 48 k-points, spin-polarised, light settings) on 16 vCPUs (Intel Xeon), summing to 7.9 min.", "r²SCAN relaxation, 2 runs (24 atoms): 36 s (288 k-points, 4 steps) and 47 s (144 k-points, 6 steps) on 16 vCPUs (Intel Xeon).", "r²SCAN single point with band energies (24 atoms, 144 k-points, bands at 219 k-points): 53 s on 16 vCPUs (Intel Xeon).", "r²SCAN single point with density of states (24 atoms, 64 k-points, 512-point k-mesh for the density of states): 24 s on 16 vCPUs (Intel Xeon).", "r²SCAN+SOC single point with density of states (24 atoms, 64 k-points, 512-point k-mesh for the density of states): 3.7 min on 16 vCPUs (Intel Xeon).", "Together these used 3.8 vCPU-hours."]}}